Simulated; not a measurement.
{"step": "CH2CC* → CH2* + C2*", "face": "Ni₂Al₃(10-11)", "about": "Part of a network of reactions for the thermal atomic layer deposition of Ni2Al3 on itself. The slab was cut from the crystal at rev-vdW-DF2's lattice (a = 4.023, c = 4.895 Å), and is 8.5 Å thick, with its lowest 56% of atoms held and Al outermost. In rev-vdW-DF2 it had the lowest surface energy of 27 endings of 9 low-index faces that aren't polar, each in its smallest cell, at chemical potentials midway between those of the film's equilibria with its two neighbouring solids. In rev-vdW-DF2's tests of this slab with Cl, CO and an adatom, a finer k-mesh than the energies' moved an energy of adsorption by up to 0.01 eV (0.9%), a wider cell (where the site was the same) by 0.01 eV (0.9%), and more held layers by 0.04 eV (2.9%), where the percentages are of those energies' mean size.", "method": "Plane-wave PAW DFT in our DFT code. rev-vdW-DF2 made the structures and vibrations, from starts that learned potentials proposed, and r²SCAN+rVV10, optB88-vdW and RPBE are single points on those structures. optB88-vdW is close kin to rev-vdW-DF2, so their agreement shows little, and RPBE has no dispersion, so it binds large fragments too weakly. A star marks what is adsorbed. Each fragment is alone in its cell on a clean face, where a film that grows is crowded and rough. Energies are electronic, with no zero-point energy unless they say so. The slab is Al60Ni30, with its lowest 50 atoms held, in a cell of 1.21 nm² by 25 Å, with a dipole correction. Its k-mesh is 2×2 shifted for structures and 3×3 for energies, which are extrapolated from a Gaussian smearing of 0.2 eV. Each energy had a search for lower electronic states. rev-vdW-DF2's also tested for a magnet, and the other methods have spin only where it found one. Wavenumbers are with the slab held still, so by the reduced mass the stretch of a bond to one of its atoms is too low, by up to about half where that atom is much the lighter. Reactants and products are each at their lowest found, and apart, from runs that aren't among those timed here. Atoms count as bonded within 1.22 times the sum of their covalent radii plus 0.1 Å, and hollows of different stacking aren't told apart.", "search": "The learned potential PET-MAD began 18 scans and 40 guesses with the bonds half made, and refined the lowest, which it also tried at 24 other places. Another learned potential climbed from 32 copies of the lowest tops. DFT tried 2 of the lowest paths, and a lower one may exist. Moves between sites and conformers are taken to be faster than the step. One calculator jumped between all these structures, which is the likely cause of any warning on its trajectory's energy.", "known_errors": ["Against 15 barriers of small molecules on Ru, Rh, Ir and NiAl, derived from measurements (three are those of functionals that match molecular beams, one of them RPBE), the mean absolute error was 0.41 eV (46% of the mean size) in rev-vdW-DF2, 0.50 (55%) in r²SCAN+rVV10, 0.35 (39%) in optB88-vdW and 0.16 (18%) in RPBE. On average rev-vdW-DF2 put the 7 from the gas 0.56 eV (77%) too low, the 5 splittings on the surface 0.29 eV (31%) too low and the 3 recombinations 0.28 eV (22%) too high. In rev-vdW-DF2, 29 differences between them of over 0.2 eV (0.87 on average) were 58% off, and 86% had the right sign. So rev-vdW-DF2 missed our pass mark (0.2 eV and 25%, with differences under 50% off and 85% right in sign). RPBE met it. Trends between faces are barely tested. No measured case had a halogen, a precursor or a large ligand, or was on Mo or a silicide.", "A random 162 steps were searched again on PET-MAD alone, about three times as hard and from another seed. In rev-vdW-DF2 its top was over 0.1 eV lower (about 14% of a typical barrier) in 24, and that much higher in 11. Only 10 of the lower ones were converged saddles that lead to the products, and those were at most 0.5 eV lower.", "As a test of the program alone, VASP made r²SCAN+rVV10 single points on the same structures for 1099 steps of smaller fragments without spin. Its barriers differed from our DFT code's by a mean 0.004 eV (0.6% of their mean size), and by at most 0.03."], "outcome": "The top is a saddle that was converged on DFT's forces, with a negative curvature along its mode. DFT relaxations from its two sides gave the structures before and after it. Those could stop at 0.05 eV/Å, so either may be a shelf and no true minimum.", "top_above_the_reactants_eV": {"rev-vdW-DF2": 1.26, "r²SCAN+rVV10": 1.3, "optB88-vdW": 1.22, "RPBE": 1.27, "range": "0.08 eV, 6% of their mean size (0.08 eV without RPBE)"}, "reaction_energy_eV": {"rev-vdW-DF2": 0.25, "r²SCAN+rVV10": 0.35, "optB88-vdW": 0.14, "RPBE": 0.21, "range": "0.21 eV, 88% of their mean size (0.21 eV without RPBE)", "signs": "agree"}, "rates": {"about": "By transition-state theory, at kT/h over the highest in free energy of the top and the two sides, with no tunnelling, diffusion or count of equivalent paths. Where two fragments meet, a constant is per site, and is to be multiplied by both coverages. The adsorbate's atoms vibrate harmonically on a rigid slab, with imaginary modes and those under 50 cm⁻¹ raised to that, which understates the entropy of what is loosely bound.", "°C": [200, 300, 400], "forward": {"rev-vdW-DF2_zero_point_change_to_the_top_eV": -0.09, "rev-vdW-DF2_prefactor_over_the_top_at_300_°C_per_s": "9.0e+12", "log10_rate_constant_per_s": {"rev-vdW-DF2": [0.4, 2.7, 4.3], "r²SCAN+rVV10": [0.0, 2.3, 3.9], "optB88-vdW": [0.8, 3.0, 4.5], "RPBE": [0.3, 2.6, 4.2], "range": [0.8, 0.7, 0.6], "range_without_RPBE": [0.8, 0.7, 0.6]}}, "backward": {"rev-vdW-DF2_zero_point_change_to_the_top_eV": -0.01, "rev-vdW-DF2_prefactor_over_the_top_at_300_°C_per_s": "4.0e+12", "log10_rate_constant_per_s": {"rev-vdW-DF2": [1.9, 3.8, 5.1], "r²SCAN+rVV10": [2.5, 4.3, 5.6], "optB88-vdW": [1.1, 3.1, 4.5], "RPBE": [1.3, 3.3, 4.7], "range": [1.4, 1.2, 1.1], "range_without_RPBE": [1.4, 1.2, 1.1]}}}, "in_rev-vdW-DF2": {"apart": {"CH2CC*": "C to 3 Al; C to 2 Al; C to 1 Al", "CH2*": "C to 2 Al", "C2*": "C to 2 Al (×2)"}, "along_the_path": {"before": {"eV_against_the_top_on_the_structures_mesh": -1.33, "parting_C2–C3_Å": 1.43, "bonded": "C to 4 Al; C to 2 Al; C to 1 Al"}, "top": {"eV_against_the_top_on_the_structures_mesh": 0.0, "parting_C2–C3_Å": 2.08, "bonded": "C to 3 Al; C to 2 Al (×2)"}, "after": {"eV_against_the_top_on_the_structures_mesh": -0.9, "parting_C2–C3_Å": 3.22, "bonded": "C to 3 Al (×2); C to 2 Al"}}, "at_the_top": {"bonds_to_the_slab_Å": {"C1–Al(s)": [1.99, 2.08, 2.31], "C2–Al(s)": [1.99, 2.1], "C3–Al(s)": [2.09, 2.13]}, "own_bonds_Å": {"C1–C2": 1.34, "C3–H4": 1.11, "C3–H5": 1.1}, "bader_charge_e": "not given, as its basins were doubtful", "work_function_eV": {"clean": 3.87, "with_it": 4.0}, "largest_move_of_a_slab_atom_Å": 0.62, "wavenumbers_cm-1": "368i 220 246 372 403 449 458 504 582 794 845 1311 1421 2924 3004", "structure_Å": "C1 0.00 0.00 1.09; C2 -1.31 0.12 1.33; C3 -2.52 -1.51 1.77; H4 -2.03 -2.21 2.46; H5 -3.08 -0.78 2.36; Al(s) 1.43 -1.00 0.13; Al(s) 0.58 1.66 -0.02; Al(s) -1.38 -1.51 0.01; Al(s) -2.34 1.24 0.04; Al(s) -3.94 -2.18 0.32"}}, "run_times": ["a search for a fragment's poses with the learned potential PET-MAD (95 atoms): 458 s on 16 vCPUs (Intel Xeon).", "a search for a step's saddles with the learned potential PET-MAD (95 atoms): 572 s on 16 vCPUs (AMD EPYC).", "rev-vdW-DF2 search for a saddle and its ends in our DFT code, with the learned potential PET-MAD choosing the steps, 2 runs (95 atoms): 432 to 1,117 s each on 16 vCPUs (Intel Xeon).", "rev-vdW-DF2 relaxation of a slab in our DFT code (90 atoms): 31 s on 16 vCPUs (AMD EPYC).", "rev-vdW-DF2 single point on a slab in our DFT code, with a search for lower electronic states, 3 runs (90 to 95 atoms): 43 to 650 s each on 16 vCPUs (Intel Xeon).", "r²SCAN+rVV10 single point on a slab in our DFT code, with a search for lower electronic states, 2 runs (90 to 95 atoms): 135 to 371 s each on 16 vCPUs (AMD EPYC, Intel Xeon).", "optB88-vdW single point on a slab in our DFT code, with a search for lower electronic states, 2 runs (90 to 95 atoms): 32 to 70 s each on 16 vCPUs (AMD EPYC).", "RPBE single point on a slab in our DFT code, with a search for lower electronic states, 2 runs (90 to 95 atoms): 42 to 66 s each on 16 vCPUs (AMD EPYC, Intel Xeon).", "searches for saddles and their ends with a learned potential, and not DFT (95 atoms): 23 s on one shared H100.", "rev-vdW-DF2 force constants of an adsorbate by finite differences in our DFT code (95 atoms): 598 s on 16 vCPUs (AMD EPYC)."]}